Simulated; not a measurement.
{"formula": "C20H20CuN10O8", "space_group": "P-1", "property": "effective masses", "method": {"name": "r²SCAN+rVV10 without spin–orbit coupling or phonons, as the bare bands' conductivity masses, averaged over each edge's carriers at 300 K", "program": "The DFT code and BoltzTraP2 26.3.1"}, "notes": ["A carrier's mass is the harmonic mean over directions.", "The distance to the next band is the least at one k-point, among the states within 0.1 eV of the edge.", "A density-of-states mass is that of one band with both spins which would hold as many carriers.", "The moments are held in their order, which a real crystal may have lost at 300 K. Another order, even of nearly the same energy, can halve or double a heavy mass.", "Values are capped at 50 mₑ. A heavier mass is only rough, and the interpolation's noise can make it far too light.", "Coordinates of k are in the reciprocal axes of the conventional cell.", "The remaining notes are on the crystal's structure and ground state.", "Without a U, the gap in r²SCAN+rVV10 of a compound with moments on an open d shell can be several times too narrow.", "r²SCAN+rVV10 can choose the wrong magnetic order, or give one to a crystal that really has none."], "caution": "Some of these results are doubtful; see the notes after them.", "structure": {"cell": {"a": 8.001, "b": 8.227, "c": 9.265, "alpha": 106.93, "beta": 99.66, "gamma": 96.15}, "sites": [["Cu", "1a", 0, 0, 0], ["C", "2i", 0.1038, 0.3571, 0.2182], ["C", "2i", 0.1314, 0.2792, 0.6758], ["C", "2i", 0.1939, 0.4026, 0.8204], ["C", "2i", 0.214, 0.9373, 0.7463], ["C", "2i", 0.2295, 0.2576, 0.5627], ["C", "2i", 0.2396, 0.4883, 0.2791], ["C", "2i", 0.324, 0.26, 0.1356], ["C", "2i", 0.354, 0.5034, 0.8514], ["C", "2i", 0.3906, 0.3565, 0.5947], ["C", "2i", 0.4528, 0.4788, 0.7392], ["O", "2i", 0.0234, 0.8233, 0.3594], ["O", "2i", 0.1726, 0.8099, 0.1237], ["O", "2i", 0.3712, 0.9342, 0.331], ["O", "2i", 0.4336, 0.8918, 0.1053], ["N", "2i", 0.1437, 0.9655, 0.8484], ["N", "2i", 0.1577, 0.2156, 0.1293], ["N", "2i", 0.2866, 0.8959, 0.628], ["N", "2i", 0.3279, 0.8789, 0.1863], ["N", "2i", 0.3786, 0.4252, 0.2265], ["H", "2i", 0.0277, 0.6449, 0.77], ["H", "2i", 0.0735, 0.8131, 0.2661], ["H", "2i", 0.1172, 0.4198, 0.9082], ["H", "2i", 0.1802, 0.1606, 0.4513], ["H", "2i", 0.204, 0.8745, 0.5242], ["H", "2i", 0.2506, 0.6189, 0.3522], ["H", "2i", 0.4058, 0.1791, 0.0778], ["H", "2i", 0.4081, 0.9623, 0.6406], ["H", "2i", 0.4022, 0.6002, 0.9629], ["H", "2i", 0.4677, 0.3376, 0.5072]], "relaxed_in": "r²SCAN+rVV10", "starting_structure": "a measured one from the Crystallography Open Database"}, "values": {"electron_mass_mₑ": "over 50", "electron_masses_by_direction_mₑ": {"at 8° from [011]": "over 50", "at 9° from a": "over 50", "at 11° from [01−1]": "over 50"}, "electron_density_of_states_mass_mₑ": 15, "effective_density_of_conduction_states_at_300_K_per_cm3": 1.5e+21, "conduction_bottom_at": "zone-boundary point k = (0, 0, 0.5)", "distance_to_the_next_conduction_band_of_its_spin_eV": 1.72, "distance_to_the_conduction_bottom_of_the_other_spin_eV": 1.73, "hole_mass_mₑ": 20, "hole_masses_by_direction_mₑ": {"at 6° from c": 11, "at 7° from the normal to the bc plane": 21, "at 5° from the normal to the ac plane": "over 50"}, "hole_density_of_states_mass_mₑ": 11, "effective_density_of_valence_states_at_300_K_per_cm3": 9.3e+20, "valence_top_at": "zone-boundary point k = (0.5, 0.5, −0.5)", "distance_to_the_next_valence_band_of_its_spin_eV": 0.0, "distance_to_the_valence_top_of_the_other_spin_eV": 0.0}, "ground_state": {"method": "r²SCAN+rVV10", "program": "dft", "energy_above_hull_meV_per_atom": 353, "magnetic_order": "ferromagnetic", "kind_of_order_is_decided_in_this_method": false}, "notes_on_the_results": {"notes": ["The conduction band comes within 0.02 eV of its bottom at the zone-boundary point k = (0.5, 0.5, −0.5) too.", "Electrons, whose edge lies at the zone-boundary point k = (0, 0, 0.5): 280 mₑ at 8° from [011], 2600 at 9° from a and 8700 at 11° from [01−1], with a harmonic mean of 730. Their band comes within 0.02 eV of that edge at the zone-boundary point k = (0.5, 0.5, −0.5), where the gap counts as direct. Their density-of-states mass, that of one band with both spins which would hold as many carriers as all their valleys do, is 15.0 mₑ. At the edge's own wavevector, the next band of its spin lies 1.79 eV higher. Among the states within 0.1 eV of the edge, that vertical distance falls to about 1.72 eV. The other spin's edge lies about 1.73 eV higher.", "Holes, whose edge lies at the zone-boundary point k = (0.5, 0.5, −0.5): 11.4 mₑ at 6° from c, 20.6 at 7° from the normal to the bc plane and 72 at 5° from the normal to the ac plane, with a harmonic mean of 20.0. Their density-of-states mass, that of one band with both spins which would hold as many carriers as all their valleys do, is 11.1 mₑ. At the edge's own wavevector, the next band of its spin lies 0.12 eV lower. Among the states within 0.1 eV of the edge, that vertical distance falls to zero. The other spin's edge lies at about the same level.", "The gap of these bands, 1.58 eV, is well under HSE06's, 3.29, but HSE06 can overstate the gaps of such compounds, so either may be the nearer.", "The remaining notes are on the crystal's structure and ground state.", "Its volume ends 8% smaller than in the measured structure from which it began. The calculation leaves out thermal and zero-point expansion.", "The magnetic order is undecided, since the lowest states are too close to rank with confidence. The spins lie 8.0 Å or more apart and hardly couple, so they would be paramagnetic at all but the lowest temperatures."], "on_the_method": {"known_error": "We have no test on magnets or on crystals of molecules or on bands as narrow as its electrons' and holes', whose masses depend strongly on the functional, and whose real carriers often hop as small polarons."}}, "run_times": {"this_property": ["r²SCAN+rVV10 single point with band energies, 5 runs (59 atoms, 80 k-points, spin-polarised): from 56 s (bands at 1 k-point) to 4.4 min (bands at 320 k-points) on 16 vCPUs (Intel Xeon), summing to 13 min.", "BoltzTraP2, band interpolation and Boltzmann transport (59 atoms, 5 bands, 149 irreducible k-points): 3 s on 4 vCPUs (AMD EPYC).", "Together these used 3.5 vCPU-hours."]}}